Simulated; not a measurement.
{"formula": "Y2Mo3O12", "space_group": "P-42_1m", "property": "spin–orbit splittings at the band edges", "method": {"name": "r²SCAN with spin–orbit coupling", "program": "dft", "known_error": "In our tests on 11 semiconductors with no atom heavier than tellurium, r²SCAN's split-off energies were typically 5% under the measured ones (in Carrier and Wei, arXiv:cond-mat/0403409), while its gaps are usually too narrow, and its spin splittings have had only one test against measurement (Sakano et al., arXiv:1205.3005)."}, "notes": ["The bands, and so the gap, were made self-consistent with spin–orbit coupling, with no atom moved.", "Coordinates of k are in the reciprocal axes of the conventional cell.", "The remaining notes are on the crystal's structure and ground state.", "A real form can lie above another if it is made at high pressure or temperature. DFT can also misrank two forms, as r²SCAN puts rutile above anatase, and hcp Co above bcc.", "In a wide-gap oxide of Ti, V, Nb, Ta, Mo or W, the gap in r²SCAN is typically 0 to 15% below the measured edge of absorption, by our tests."], "caution": "The crystal's structure or ground state is in some doubt; see the notes after the results.", "values": {"r²SCAN_gap_without_the_coupling_eV": 3.98, "r²SCAN_gap_with_the_coupling_eV": 3.97, "valence_top_at": "near k = (0.25, 0.25, 0.48)", "conduction_bottom_at": "Γ", "valence_spin_splitting_meV": 11, "conduction_spin_splitting_meV": 0, "conduction_spin_splitting_coefficient_α_eV_Å": "under 0.05"}, "measured": ["Measured on Y2Mo3O12 (phase not stated): optical gap 4.1 eV (undoped, sol-gel sample, absorbs water, optical absorption)."], "structure": {"cell": {"a": 7.366, "c": 10.569}, "sites": [["Y", "4e", 0.1865, 0.6865, 0.2615], ["Mo", "2a", 0, 0, 0], ["Mo", "4e", 0.2069, 0.7069, 0.6444], ["O", "4e", 0.1946, 0.6946, 0.4789], ["O", "4e", 0.3734, 0.8734, 0.6904], ["O", "8f", 0.0045, 0.225, 0.704], ["O", "8f", 0.0407, 0.8095, 0.0967]], "relaxed_in": "r²SCAN", "starting_structure": "a calculated one from the Materials Project"}, "ground_state": {"method": "r²SCAN", "program": "dft", "energy_above_hull_meV_per_atom": 8, "magnetic_order": "none"}, "notes_on_the_results": {"notes": ["Without the coupling, neither edge is a threefold level that lies clear of the other bands, so no split-off energy is given.", "Spins at the valence edge: the band's two branches lie 11 meV apart. The edge is a valley away from the k-points at which time reversal makes them meet, so it has no linear coefficient.", "Spins at the conduction edge: the band's two branches lie within 1 meV of each other. Near Γ they have no splitting that is linear in k, or one with a coefficient under 0.05 eV Å.", "The remaining notes are on the crystal's structure and ground state.", "The crystal lies 8 meV per atom above another structure of this formula, one built by analogy with a form of Sm₂Mo₃O₁₂, in space group C2/c."]}, "run_times": {"this_property": ["r²SCAN+SOC single point with band energies (34 atoms, 3×3×3 k-mesh, with a search for the band edges over many further k-points): 1.9 min on 16 vCPUs (AMD EPYC)."]}}